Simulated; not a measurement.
{"material": "amorphous SiO₂/largely crystalline HfO₂ with an oxide layer of Nd, at 3.6×10¹⁴ cations/cm²", "family": "thinner and thicker dipole layers between amorphous silica and largely crystalline hafnia", "design": {"dopant": "Nd", "codopant": null, "share": 50, "cations": 4}, "added_cations_1e14_per_cm2": {"Nd": 3.63}, "method": "Learned potentials made this structure. NEP89 quenched the two films, and PET-MAD relaxed them, and then, with every mass set to 25 u, melted the middle of the stack at 5000 K, held it at 3200 K for 4.5 ps, cooled it to 1400 K in 9 ps and then to 100 K, and relaxed it. r²SCAN in our DFT code at 500 eV (PAW, Γ point, dipole correction) then relaxed it for up to 12 steps, towards 0.12 eV/Å. Atoms tagged 0 stayed where the potentials put them, and those tagged 2 moved as one body. The undoped stacks' and crystalline oxides' values were calculated beforehand in our DFT code, with the same PAW files. A threshold shift is the vacuum step of a blank, which is the same stack with a layer of HfO₂, less this stack's. The learned potential is poor for open 4f shells, so it melted La in place of Nd, and only the DFT relaxation tells the two apart. There Nd is trivalent, with its 4f electrons held in the core, so their levels are left out of the gap. The blank's layer has as many cations as this one. What HSE06 adds to the blank is taken from a blank with eight. No cell was tested for whether bonds still join the silica to the hafnia.", "check_against_measurements": "At this dose the method failed its check. With La, Al and Y, mean shifts from the blank were 0.165 V off, where predicting no shift gives 0.166, though the three came out in the measured order. From the stack with no layer, which wasn't the check's zero, they were 0.05 V off. The measured values were interpolated or scaled from other doses, and the other elements and quantities are unchecked at this one. No measured shift was compared for Nd.", "limits": "There is no silicon channel, gate metal or fixed charge, and the layer was put at the interface by hand. The potentials have no explicit long-range electrostatics. PET-MAD's energies favour large dipoles more than r²SCAN's do, so it probably exaggerates differences between layers. The slab's free faces can set its gap. The melt's height is fixed by an assumed volume for each oxide, which the added thickness mostly repeats.", "note": "This is one small glass. Its step scatters from glass to glass by 0.6 to 1.2 V, depending on the layer, so only the mean of many is a prediction. A state's shares are as our DFT code divides it among the atoms, and another division would give other shares.", "caution": "Some of these results are doubtful; see the notes after them.", "zero_of_the_shifts": "The blank only adds HfO₂ to HfO₂, which should shift nothing, yet its vacuum step lies 0.21 ± 0.05 V from that of the stack with no layer, for an unknown cause. So the zero of these shifts is unsure by about that much, and those from the blank were mostly more negative than the measured ones.", "threshold_shift_of_all_cells_V": {"mean": -0.3, "standard_error": 0.073, "cells": 127, "mean_from_the_stack_with_no_layer": -0.086}, "r2SCAN": {"vacuum_step_hafnia_less_silica_eV": -0.126, "slab_gap_eV": 4.423, "highest_filled_state_shares": {"O": 0.95, "Si": 0.02, "Hf": 0.02, "Nd": 0.01}, "lowest_empty_state_shares": {"O": 0.68, "Si": 0.26, "Hf": 0.01, "Nd": 0.05}, "threshold_shift_V": -0.862, "largest_force_left_eV_per_angstrom": 0.512, "dopants": {"Nd": {"effective_coordination_number": 4.99, "oxygen_bond_angstrom": 2.349, "share_of_its_oxygens_on_Si": 0.56, "share_of_its_oxygens_on_Hf": 0.5}}, "Si_O_Si_bridges": 42, "oxygens_on_one_Si": 12, "O_O_bonds": 0}, "structure_from_the_learned_potentials": {"cell_angstrom": [10.5, 10.5, 28.0], "elements": "O O O O O O Si O O O O Si O Si O O O O O O Si Si O O O Si O O Si Si O O Si O O O Si Si O O O Si O Si O Si O O O O O Si Si Si O O Si Si O Si O Si O Si O O O Si O O O Si O O O Hf O O O Hf Hf Hf O O O Hf Hf O O O O O O O O O O O Hf O O Hf O Hf O Hf O O Hf Hf O O Hf O O Hf Hf Hf O O O O O Hf Hf Hf O O O O O O Hf O O O Hf Hf O O Hf Hf O O O O Nd Nd Nd Nd O O O O", "tags": "1000110101101101010001000110101111010011010010111001100011011011001000101211222212112122121222211111122121122121211221122221211112122112111222121111111111", "positions_angstrom": [[0.959, 3.31, 14.358], [0.661, 9.747, 8.286], [6.392, 0.08, 6.022], [7.056, 6.276, 7.911], [0.223, 2.582, 11.915], [6.633, 4.394, 9.848], [3.548, 4.322, 8.533], [3.505, 0.264, 15.21], [1.014, 5.761, 5.663], [1.018, 9.645, 10.728], [7.65, 8.094, 13.137], [2.032, 4.522, 5.962], [3.012, 6.594, 11.916], [7.254, 9.117, 10.011], [0.21, 8.219, 6.168], [9.043, 2.328, 9.664], [8.786, 9.761, 7.011], [3.386, 5.29, 9.787], [6.623, 9.384, 8.436], [3.448, 2.837, 9.181], [7.683, 5.137, 8.842], [3.657, 7.861, 12.708], [4.848, 4.446, 7.564], [6.923, 8.059, 6.086], [3.56, 4.6, 5.311], [10.318, 5.908, 9.611], [7.038, 5.666, 12.231], [0.083, 6.417, 8.075], [1.388, 0.045, 9.476], [8.781, 2.547, 8.036], [6.589, 7.77, 10.665], [2.263, 4.123, 12.055], [2.613, 6.735, 15.187], [3.645, 9.236, 11.89], [0.452, 0.403, 5.908], [2.636, 1.694, 12.992], [10.4, 6.648, 6.465], [6.131, 1.59, 6.589], [0.34, 4.342, 9.889], [8.899, 9.007, 10.183], [1.228, 3.154, 5.513], [1.523, 2.941, 12.896], [7.602, 1.926, 7.148], [0.953, 1.858, 6.474], [0.276, 7.098, 10.621], [5.069, 4.354, 5.957], [8.726, 5.844, 9.841], [5.193, 7.418, 12.954], [4.798, 4.466, 11.773], [2.431, 1.623, 7.084], [10.278, 2.245, 7.529], [3.835, 1.433, 14.171], [0.016, 2.767, 10.308], [3.51, 1.493, 8.276], [5.62, 2.829, 5.637], [5.017, 1.381, 7.742], [6.639, 7.255, 12.247], [6.417, 4.341, 11.492], [8.871, 6.285, 5.978], [3.365, 5.12, 11.42], [1.046, 1.611, 9.72], [7.275, 6.494, 6.32], [6.897, 3.036, 12.256], [10.266, 8.612, 11.092], [2.263, 4.556, 7.574], [8.531, 4.134, 7.904], [6.707, 10.354, 10.915], [10.399, 9.663, 6.841], [6.222, 5.468, 5.565], [3.064, 0.186, 9.085], [10.065, 8.851, 12.651], [7.186, 9.444, 6.901], [0.19, 3.732, 17.849], [4.115, 10.327, 22.677], [4.108, 6.971, 18.935], [0.789, 0.125, 17.585], [9.352, 2.68, 20.676], [7.612, 7.887, 22.632], [7.617, 10.33, 22.68], [5.863, 3.928, 22.26], [5.853, 2.894, 18.517], [7.614, 1.269, 21.155], [2.771, 7.209, 16.754], [0.548, 9.322, 19.088], [4.113, 2.634, 22.627], [0.435, 4.436, 15.92], [4.118, 6.514, 21.154], [9.364, 0.15, 20.866], [0.637, 6.724, 18.996], [4.112, 5.077, 22.685], [2.705, 9.72, 17.851], [2.358, 2.674, 20.674], [0.618, 5.074, 22.689], [9.36, 7.928, 20.674], [5.866, 0.151, 20.862], [2.195, 1.653, 17.089], [0.041, 8.991, 16.673], [4.127, 4.079, 18.67], [2.257, 3.077, 18.456], [8.861, 4.492, 15.851], [2.31, 4.53, 17.01], [5.867, 9.179, 22.252], [5.86, 2.677, 20.672], [4.202, 5.532, 17.166], [7.613, 5.079, 22.689], [9.27, 2.529, 18.608], [7.768, 3.953, 18.593], [0.608, 2.632, 22.63], [9.362, 3.929, 22.264], [6.124, 8.101, 18.519], [5.866, 5.398, 20.87], [9.41, 1.047, 17.208], [7.614, 6.517, 21.16], [1.052, 6.184, 15.07], [7.6, 1.468, 15.047], [2.368, 9.176, 22.252], [0.618, 6.511, 21.157], [7.478, 0.272, 16.832], [5.532, 9.65, 17.405], [2.374, 7.923, 20.668], [7.607, 2.636, 22.632], [4.122, 7.885, 22.625], [9.366, 5.402, 20.877], [2.212, 7.931, 18.587], [4.114, 1.265, 21.152], [9.529, 8.033, 18.453], [5.19, 0.93, 13.338], [7.473, 1.456, 18.981], [0.621, 1.58, 19.115], [0.623, 7.882, 22.624], [9.117, 6.832, 16.874], [2.366, 5.396, 20.867], [9.365, 9.18, 22.257], [3.844, 5.69, 15.146], [7.874, 9.215, 18.283], [0.616, 10.323, 22.683], [7.684, 5.476, 17.283], [4.049, 0.517, 17.118], [4.135, 1.562, 18.967], [2.362, 0.148, 20.863], [0.613, 1.264, 21.157], [2.364, 3.928, 22.26], [5.822, 1.652, 16.915], [5.867, 7.926, 20.668], [7.702, 6.728, 19.042], [5.925, 4.314, 16.852], [7.617, 0.022, 13.328], [6.389, 3.299, 14.651], [9.573, 7.903, 14.781], [4.538, 0.588, 11.229], [7.941, 9.474, 15.408], [6.023, 6.767, 17.06], [4.2, 2.827, 14.835], [2.805, 7.93, 14.104]]}, "structure_after_r2SCAN": {"cell_angstrom": [10.5, 10.5, 28.0], "elements": "O O O O O O Si O O O O Si O Si O O O O O O Si Si O O O Si O O Si Si O O Si O O O Si Si O O O Si O Si O Si O O O O O Si Si Si O O Si Si O Si O Si O Si O O O Si O O O Si O O O Hf O O O Hf Hf Hf O O O Hf Hf O O O O O O O O O O O Hf O O Hf O Hf O Hf O O Hf Hf O O Hf O O Hf Hf Hf O O O O O Hf Hf Hf O O O O O O Hf O O O Hf Hf O O Hf Hf O O O O Nd Nd Nd Nd O O O O", "tags": "1000110101101101010001000110101111010011010010111001100011011011001000101211222212112122121222211111122121122121211221122221211112122112111222121111111111", "positions_angstrom": [[1.025, 3.537, 14.283], [0.661, 9.747, 8.286], [6.392, 0.08, 6.022], [7.056, 6.276, 7.911], [0.3, 2.714, 11.876], [6.587, 4.358, 9.75], [3.548, 4.322, 8.533], [3.527, 0.31, 14.958], [1.014, 5.761, 5.663], [1.065, 9.587, 10.704], [8.03, 7.548, 13.104], [2.032, 4.522, 5.962], [3.679, 6.692, 11.786], [7.308, 9.095, 9.944], [0.21, 8.219, 6.168], [9.05, 2.345, 9.663], [8.786, 9.761, 7.011], [3.359, 5.363, 9.715], [6.623, 9.384, 8.436], [3.448, 2.837, 9.181], [7.683, 5.137, 8.842], [3.999, 8.129, 12.505], [4.848, 4.446, 7.564], [6.923, 8.059, 6.086], [3.56, 4.6, 5.311], [10.311, 5.919, 9.618], [6.676, 5.54, 12.172], [0.083, 6.417, 8.075], [1.417, 0.033, 9.482], [8.781, 2.547, 8.036], [6.773, 7.721, 10.653], [2.192, 4.477, 12.049], [2.831, 6.871, 14.837], [3.892, 9.436, 11.606], [0.452, 0.403, 5.908], [2.749, 1.98, 12.872], [10.4, 6.648, 6.465], [6.131, 1.59, 6.589], [0.358, 4.361, 9.826], [8.95, 8.992, 9.922], [1.228, 3.154, 5.513], [1.579, 3.173, 12.831], [7.602, 1.926, 7.148], [0.953, 1.858, 6.474], [0.219, 7.119, 10.667], [5.069, 4.354, 5.957], [8.718, 5.807, 9.87], [5.59, 7.971, 12.958], [4.655, 4.073, 11.514], [2.431, 1.623, 7.084], [10.278, 2.245, 7.529], [3.913, 1.556, 14.019], [0.038, 2.792, 10.28], [3.51, 1.493, 8.276], [5.62, 2.829, 5.637], [5.017, 1.381, 7.742], [6.803, 7.146, 12.213], [6.289, 4.191, 11.358], [8.871, 6.285, 5.978], [3.457, 5.178, 11.343], [1.033, 1.594, 9.716], [7.275, 6.494, 6.32], [6.872, 2.895, 12.04], [10.207, 8.689, 10.976], [2.263, 4.556, 7.574], [8.531, 4.134, 7.904], [6.825, 10.336, 10.862], [10.399, 9.663, 6.841], [6.222, 5.468, 5.565], [3.064, 0.186, 9.085], [9.785, 9.187, 12.442], [7.186, 9.444, 6.901], [0.382, 3.872, 17.616], [4.397, 10.368, 22.31], [4.387, 6.996, 18.565], [1.074, 0.176, 17.259], [9.633, 2.722, 20.308], [7.893, 7.928, 22.264], [7.899, 10.371, 22.312], [6.144, 3.969, 21.892], [6.092, 2.927, 18.172], [7.896, 1.311, 20.787], [3.058, 7.323, 16.396], [0.807, 9.356, 18.738], [4.394, 2.676, 22.259], [0.488, 4.756, 15.778], [4.399, 6.556, 20.786], [9.646, 0.192, 20.498], [0.94, 6.768, 18.633], [4.394, 5.119, 22.318], [2.989, 9.803, 17.556], [2.639, 2.715, 20.307], [0.899, 5.115, 22.322], [9.641, 7.969, 20.306], [6.148, 0.193, 20.495], [2.472, 1.76, 16.824], [0.294, 9.001, 16.37], [4.349, 4.092, 18.259], [2.432, 3.214, 18.113], [8.91, 4.343, 15.537], [2.464, 4.719, 16.724], [6.149, 9.221, 21.884], [6.142, 2.719, 20.304], [4.425, 5.56, 16.754], [7.894, 5.12, 22.322], [9.503, 2.554, 18.249], [7.977, 3.978, 18.264], [0.889, 2.673, 22.262], [9.643, 3.97, 21.896], [6.384, 8.109, 18.154], [6.148, 5.44, 20.502], [9.682, 1.067, 16.858], [7.896, 6.559, 20.792], [1.27, 6.365, 14.712], [7.83, 1.176, 14.697], [2.65, 9.218, 21.885], [0.9, 6.553, 20.789], [7.768, 0.223, 16.574], [5.797, 9.683, 17.074], [2.655, 7.965, 20.3], [7.889, 2.677, 22.265], [4.403, 7.926, 22.258], [9.647, 5.443, 20.51], [2.511, 7.995, 18.237], [4.396, 1.307, 20.784], [9.83, 8.015, 18.078], [5.258, 0.987, 13.205], [7.751, 1.464, 18.624], [0.859, 1.637, 18.748], [0.904, 7.924, 22.256], [9.583, 6.6, 16.493], [2.648, 5.437, 20.499], [9.647, 9.222, 21.89], [4.021, 5.786, 14.741], [8.157, 9.201, 18.006], [0.897, 10.364, 22.315], [7.89, 5.468, 16.911], [4.323, 0.596, 16.794], [4.494, 1.552, 18.63], [2.644, 0.189, 20.496], [0.895, 1.305, 20.789], [2.645, 3.969, 21.892], [6.167, 1.675, 16.569], [6.149, 7.968, 20.3], [7.994, 6.743, 18.637], [6.151, 4.334, 16.479], [7.473, -0.453, 13.256], [6.707, 3.067, 14.481], [9.908, 7.978, 14.494], [4.815, 0.877, 11.095], [8.155, 9.228, 15.276], [6.273, 6.796, 16.678], [4.431, 2.829, 14.815], [3.009, 8.12, 13.804]]}, "notes_on_the_results": {"known_limit": "Where our DFT code holds a lanthanide's 4f shell in the core, it uses pslibrary's PAW files with an added f projector. That projector was set by agreement with VASP, so a repeat in VASP isn't wholly independent. "}, "run_times": ["melt and quench of 2 cells with the learned potential PET-MAD, 64 runs (154 atoms): 2,499 to 5,071 s each on 4 vCPUs (AMD EPYC, Intel Xeon).", "r²SCAN relaxation in our DFT code, 127 runs (154 atoms): 107 to 627 s each on 16 vCPUs (AMD EPYC, Intel Xeon).", "HSE06 single point in our DFT code, 4 runs (154 atoms): 523 to 857 s each on 16 vCPUs (AMD EPYC, Intel Xeon)."]}